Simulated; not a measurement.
{"formula": "BaYAgSe2S", "space_group": "Cmcm", "property": "Seebeck coefficient against doping and temperature", "of": {"carriers": "holes"}, "method": {"name": "Boltzmann equation at a constant relaxation time, on r²SCAN's bands with spin–orbit coupling and without rVV10", "program": "The DFT code and BoltzTraP2 26.3.1", "known_error": "In our only tests with gaps over 1 eV in r²SCAN, on three oxides and TiCoSb, whose gaps reach 2.2 eV, it fell short of all 14 measured coefficients, typically by a third. Our checks add no k-points between the lines that a note describes, so a value can occasionally be off by several times what they show, above all where many bands cross near an edge, as in a supercell."}, "notes": ["Each mass is that of one parabolic band with as many holes and the same conductivity or Seebeck coefficient.", "The values without an axis are for grains of all orientations side by side.", "While one sign of carrier conducts, the coefficient depends on how the relaxation time changes with energy, and not on its length. The second set of values has scattering in proportion to the density of states, which in doped crystals missed measurements by more, nearly always falling short, and sometimes had the wrong sign.", "Doping only moves the Fermi level in the static crystal's bands, which is crude at 10²¹ per cm³. Phonon drag and polarons are left out, and whether the crystal can be so doped or so heated isn't calculated.", "The remaining notes are on the crystal's structure and ground state.", "r²SCAN+rVV10 puts Cu's and Ag's filled d levels too high, so such a compound's gap is typically 0.6 to 1.1 eV too narrow, and can close."], "structure": {"cell": {"a": 4.218, "b": 13.945, "c": 10.44}, "sites": [["Ag", "4c", 0, 0.4714, 0.25], ["Ba", "4c", 0, 0.7413, 0.25], ["Y", "4a", 0, 0, 0], ["Se", "8f", 0, 0.361, 0.0488], ["S", "4c", 0, 0.0733, 0.25]], "relaxed_in": "r²SCAN+rVV10", "starting_structure": "a calculated one from the Open Quantum Materials Database"}, "values": {"net_doping_per_cm3": [1e+18, 1e+19, 1e+20, 1e+21], "seebeck_coefficient_microvolt_per_K": {"300 K": [442, 253, 115, 47], "600 K": [575, 380, 205, 90], "900 K": [657, 460, 272, 126]}, "seebeck_coefficient_with_scattering_by_density_of_states_microvolt_per_K": {"300 K": [367, 178, 44, 6], "600 K": [476, 281, 110, 21], "900 K": [549, 352, 167, 41]}, "seebeck_coefficient_by_axis_microvolt_per_K": {"a": {"300 K": [428, 238, 99, 49], "600 K": [558, 363, 192, 93], "900 K": [646, 449, 265, 127]}, "b": {"300 K": [457, 268, 128, 51], "600 K": [593, 397, 218, 93], "900 K": [669, 472, 282, 125]}, "c": {"300 K": [465, 276, 132, 34], "600 K": [589, 393, 210, 79], "900 K": [661, 464, 273, 127]}}, "conductivity_over_relaxation_time_1e18_per_ohm_m_s": {"300 K": [0.042, 0.41, 3.3, 22], "600 K": [0.032, 0.32, 2.9, 21], "900 K": [0.027, 0.27, 2.5, 20]}, "conductivity_over_relaxation_time_by_axis_1e18_per_ohm_m_s": {"a": {"300 K": [0.071, 0.67, 4.7, 28], "600 K": [0.047, 0.47, 4.0, 27], "900 K": [0.036, 0.36, 3.4, 26]}, "b": {"300 K": [0.034, 0.33, 3.1, 24], "600 K": [0.03, 0.3, 2.8, 23], "900 K": [0.026, 0.26, 2.6, 21]}, "c": {"300 K": [0.022, 0.22, 2.1, 14], "600 K": [0.02, 0.2, 1.9, 13], "900 K": [0.017, 0.17, 1.7, 13]}}, "undoped_seebeck_coefficient_microvolt_per_K": {"900 K": -216}, "undoped_seebeck_coefficient_with_scattering_by_density_of_states_microvolt_per_K": {"900 K": -472}, "undoped_seebeck_coefficient_by_axis_microvolt_per_K": {"a": {"900 K": -332}, "b": {"900 K": -72}, "c": {"900 K": -122}}, "undoped_conductivity_over_relaxation_time_1e18_per_ohm_m_s": {"900 K": 0.00017}, "undoped_conductivity_over_relaxation_time_by_axis_1e18_per_ohm_m_s": {"a": {"900 K": 0.00027}, "b": {"900 K": 0.00015}, "c": {"900 K": 0.0001}}, "undoped_carriers_of_each_sign_per_cm3": {"900 K": 2500000000000000.0}, "fermi_level_below_the_valence_band_top_eV": {"300 K": [-0.07, 0.0, 0.09, 0.29], "600 K": [-0.21, -0.08, 0.05, 0.27], "900 K": [-0.38, -0.2, -0.01, 0.24]}, "conductivity_mass_in_electron_masses": {"300 K": [0.67, 0.69, 0.85, 1.3], "600 K": [0.87, 0.88, 0.96, 1.3], "900 K": [1.1, 1.1, 1.1, 1.4]}, "seebeck_mass_in_electron_masses": {"300 K": [0.67, 0.7, 0.92, 1.6], "600 K": [0.94, 0.96, 1.1, 1.6], "900 K": [1.2, 1.2, 1.3, 1.6]}, "highest_power_factor_over_relaxation_time_1e10_W_per_m_K2_s": {"300 K": 4.8, "600 K": 17, "900 K": 32}, "doping_at_that_power_factor_per_cm3": {"300 K": 1e+21, "600 K": 1e+21, "900 K": 1e+21}, "seebeck_coefficient_at_that_power_factor_microvolt_per_K": {"300 K": 47, "600 K": 90, "900 K": 126}, "with_a_coefficient_of_at_least_100_microvolt_per_K": {"highest_power_factor_over_relaxation_time_1e10_W_per_m_K2_s": {"300 K": 4.7, "600 K": 17}, "doping_at_that_power_factor_per_cm3": {"300 K": 1e+20, "600 K": 7e+20}, "seebeck_coefficient_at_that_power_factor_microvolt_per_K": {"300 K": 100, "600 K": 101}}, "gap_of_these_bands_eV": 1.64}, "ground_state": {"method": "r²SCAN+rVV10", "program": "dft", "energy_above_hull_meV_per_atom": 0, "magnetic_order": "none"}, "notes_on_the_results": {"notes": ["The bands have a gap of 1.64 eV, against a gap of 1.69 eV without spin–orbit coupling.", "Within 0.3 eV of their top, the valence bands have maxima at Γ (one valley), at Γ (one valley, 0.10 eV lower) and at Γ (one valley, 0.27 eV lower).", "The sums count the calculated bands' states within 1.2 eV of the band edges, with BoltzTraP2's limit on the Fermi function's argument (fd._FD_XMAX) set to 60. For the second set, our script finds the mean squared velocity at each energy in bins of 0.005 meV, on up to eight randomly shifted k-meshes.", "BoltzTraP2 interpolated the bands from 341 k-points that symmetry leaves distinct, and misses further points near the edges by about 1 meV. The crystal's lattice planes lie up to 10.4 Å apart, so each k-point near a band edge was put on a line of 12 across the zone, at right angles to those planes. As a check, the sums were repeated with lines of half as many, and with a Fourier series that is smoother from one line to the next, each time with other random shifts. That changes the given tables of Seebeck coefficients and conductivities by 2% or less, with a coefficient's size taken as at least 86 μV/K and at most 500.", "The undoped values hang on the gap, and the coefficient above all on the assumption that electrons and holes have the same relaxation time. At 900 K they hold only for a perfect crystal, since a real one's defects can outnumber so few carriers. At 300 and 600 K so few carriers cross the gap that they aren't given.", "The highest power factor is sought among the dopings of 10¹⁷ to 10²¹ per cm³ that give the coefficient the carriers' own sign, and leave the Fermi level within 0.5 eV of the gap. At 300, 600 and 900 K it is still rising at one of those limits. At 300 and 600 K its coefficient is under 100 μV/K in size, so the carriers' own conduction of heat would leave a poor thermoelectric."]}, "run_times": {"this_property": ["r²SCAN single point, 2 runs (12 atoms): 11 s (48 k-points) and 18 s (144 k-points) on 4 vCPUs (AMD EPYC).", "r²SCAN single point with band energies, 2 runs (12 atoms, 48 k-points): 13 s (bands at 8 k-points) and 21 s (bands at 52 k-points) on 4 vCPUs (AMD EPYC).", "r²SCAN+SOC single point with band energies, 3 runs (12 atoms, 48 k-points): from 25 s (bands at 34 k-points) to 44 s (bands at 89 k-points) on 16 vCPUs (AMD EPYC), summing to 1.7 min.", "r²SCAN+SOC single point with band energies (12 atoms, 48 k-points, bands at 193 k-points): 1.8 min on 16 vCPUs (Intel Xeon).", "BoltzTraP2, band interpolation and Boltzmann transport, 3 runs (12 atoms, 10 bands): from 10 s (239 irreducible k-points) to 13 s (341 irreducible k-points) on 4 vCPUs (AMD EPYC), summing to 34 s.", "BoltzTraP2, band interpolation and search for valleys (12 atoms, 10 bands, 154 irreducible k-points): 2 s on 4 vCPUs (AMD EPYC).", "Together these used 62 vCPU-minutes."]}}